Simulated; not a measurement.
{"formula": "Cu3GeO2(PO4)2", "space_group": "P2_1/m", "property": "band gap and magnetic moments under pressure", "method": {"name": "r²SCAN, from cells of slightly less and more volume with the shape and atoms relaxed, at 0 K", "program": "dft", "known_error": "In our tests of r²SCAN on nine mostly stiff crystals without moments, the gap's dE/d ln V was on average 1.0 eV from the measured one and its dE/dP 7 meV per GPa, though a soft crystal's error per GPa can be many times that, and those tests say nothing of a magnet's slopes."}, "notes": ["The remaining notes are on the crystal's structure and ground state.", "r²SCAN can choose the wrong magnetic order, or give one to a crystal that really has none."], "caution": "The crystal's structure or ground state is in some doubt; see the notes after the results.", "values": {"gap_slope_with_pressure_meV_per_GPa": -24.4, "gap_slope_with_log_volume_eV": 2.09, "least_direct_gap_slope_with_log_volume_eV": 2.3, "log_moment_slope_with_log_volume": 0.04, "hydrostatic_bulk_modulus_GPa": 85.6}, "structure": {"cell": {"a": 4.665, "b": 8.295, "c": 9.607, "beta": 104.33}, "sites": [["Cu", "2a", 0, 0, 0], ["Cu", "4f", 0.0562, 0.0656, 0.3326], ["Ge", "2e", 0.313, 0.25, 0.8235], ["P", "2e", 0.5032, 0.25, 0.1323], ["P", "2e", 0.5927, 0.25, 0.5464], ["O", "2e", 0.2967, 0.25, 0.43], ["O", "2e", 0.52, 0.25, 0.6966], ["O", "2e", 0.605, 0.25, 0.9859], ["O", "2e", 0.7947, 0.25, 0.2501], ["O", "4f", 0.1129, 0.0749, 0.8271], ["O", "4f", 0.232, 0.5984, 0.4657], ["O", "4f", 0.325, 0.0978, 0.1387]], "relaxed_in": "r²SCAN", "starting_structure": "a calculated one from the Materials Project"}, "ground_state": {"method": "r²SCAN", "program": "dft", "energy_above_hull_meV_per_atom": 17, "band_gap_eV": 1.56, "magnetic_order": "antiferromagnetic"}, "notes_on_the_results": {"notes": ["With 2% less and more volume (steps of 0.02 in ln V), and the shape and atoms relaxed, in the same magnetic order, the pressure changes by +1.95 and −1.48 GPa, which is a bulk modulus of 85.6 GPa. Each 1% of volume changes a by 0.40%, b by 0.23% and c by 0.50%, and the angles too.", "The r²SCAN gap changes by −47 meV when squeezed and by +37 meV when stretched, so dE/d ln V is 2.09 eV and dE/dP is −24.4 meV per GPa.", "The least direct gap changes by −52 meV when squeezed and by +40 meV when stretched, so its dE/d ln V is 2.30 eV and its dE/dP is −26.9 meV per GPa.", "The integral of the spin density's size, which is 0.18 μB per atom, changes by −0.08% when squeezed and by +0.08% when stretched, so d ln m/d ln V is 0.04.", "The remaining notes are on the crystal's structure and ground state.", "Without a U, the gap in r²SCAN of a compound with moments on an open d shell can be several times too narrow."]}, "run_times": {"this_property": ["r²SCAN relaxation in a fixed cell, 7 runs (64 atoms, 60 k-points, spin-polarised): from 2.0 min (4 steps) to 3.5 min (6 steps) on 16 vCPUs (AMD EPYC), summing to 18 min.", "r²SCAN single point with band energies, 3 runs (64 atoms, 60 k-points, bands at 25 k-points, spin-polarised): 54 to 78 s each on 16 vCPUs (AMD EPYC), summing to 3.4 min.", "Together these used 5.6 vCPU-hours."]}}